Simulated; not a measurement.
{"formula": "Mg4TaRh5", "space_group": "P4/mmm", "property": "Bader charges", "method": {"name": "r²SCAN, with Bader's analysis of the density", "program": "our DFT code", "known_error": "In our tests on over 100 crystals, our DFT code's and VASP's mean charges of an element differed by 0.01 e in the median, and by about 0.3 e at most, in perchlorates, where our DFT code's match a calculation with all the electrons."}, "notes": ["Sites are numbered by element in the order of the structure's list, and are given only where an element's atoms differ by 0.05 e or more.", "A Bader charge is not an oxidation state: in a salt it's usually smaller, and in an alloy it also counts how the atoms share the space.", "Our own script averages the atoms' charges, and gives any maximum of the density on a bond between two like atoms of a non-metal or metalloid to those atoms.", "Electrons between the atoms, as in an electride, count as an atom's unless the density has a maximum there.", "The values leave out spin–orbit coupling."], "values": {"mean_charges_e": {"Mg": 1.58, "Ta": 1.46, "Rh": -1.56}, "charges_of_unlike_sites_e": {"Rh1": -1.61, "Rh2": -1.4, "Rh3": -1.7}, "mean_basin_volumes_Å3": {"Mg": 5.2, "Ta": 12.8, "Rh": 23.5}}, "structure": {"cell": {"a": 3.138, "c": 15.37}, "sites": [["Mg", "2g", 0, 0, 0.2081], ["Mg", "2g", 0, 0, 0.4016], ["Ta", "1a", 0, 0, 0], ["Rh", "1d", 0.5, 0.5, 0.5], ["Rh", "2h", 0.5, 0.5, 0.0957], ["Rh", "2h", 0.5, 0.5, 0.3009]], "relaxed_in": "r²SCAN", "starting_structure": "a calculated one from the Open Quantum Materials Database"}, "ground_state": {"method": "r²SCAN", "program": "our DFT code", "energy_above_hull_meV_per_atom": 81, "magnetic_order": "none"}, "run_times": {"this_property": ["Our DFT code, r²SCAN single point with Bader charges (10 atoms, 576 k-points): 34 s on 4 vCPUs (Intel Xeon)."]}}